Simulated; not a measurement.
{"formula": "SnTe", "space_group": "Fm-3m", "property": "vacancy", "of": {"defect": "Te vacancy", "charge": 0}, "method": {"name": "r²SCAN+rVV10 supercell, relaxed in a fixed cell", "program": "dft", "known_error": "In 25 pure metals the vacancy's energy was 0.3 eV from the measured one on average and up to 1.1 eV off; no alloy or metallic compound was checked, and of magnetic compounds only two oxides, whose O vacancies were 0.3 and 0.9 eV too high."}, "notes": ["It is in a supercell of 64 atoms that repeats every 12.7 Å.", "In the compound the chemical potential of Te is at most its element's, and wherever it is lower, the vacancy costs less by as much.", "The values leave out spin–orbit coupling.", "The remaining notes are on the crystal's structure and ground state.", "The ground state's two gaps alone don't show whether spin–orbit coupling has inverted the bands."], "caution": "The crystal's structure or ground state is in some doubt; see the notes after the results.", "structure": {"cell": {"a": 6.33}, "sites": [["Sn", "4a", 0, 0, 0], ["Te", "4b", 0.5, 0.5, 0.5]], "relaxed_in": "r²SCAN+rVV10", "starting_structure": "a measured one from the Crystallography Open Database"}, "values": {"formation_energy_with_its_atom_put_in_its_element_eV": 2.08, "the_same_with_no_atom_moved_eV": 2.7, "element_as": "trigonal Te (space group P3_121)", "change_of_net_moment_muB": 0.0}, "ground_state": {"method": "r²SCAN+rVV10", "program": "dft", "energy_above_hull_meV_per_atom": 0, "magnetic_order": "none"}, "notes_on_the_results": {"notes": ["Relaxing moves the nearest atoms: 6 Sn by between 0.55 Å inwards and 0.08 Å outwards. The distances that shorten by 0.4 Å or more, to under 3.6 Å, are 3 Sn–Sn from 4.48 to 3.36 Å.", "The vacancy is set against the supercell relaxed without it, which lies 0.04 eV under the undistorted crystal. A learned potential (PET-OMat) gave DFT its first guess. It also pushed the atoms around this vacancy to look for other minima, and the lowest that it reached in that way led DFT to the form that counts. Such a search can miss a still lower one. Also relaxed: the same site from its first guess, 0.60 eV higher (its largest move is Sn's 0.08 Å).", "The remaining notes are on the crystal's structure and ground state.", "The ground state's bands, in r²SCAN+rVV10, touch or overlap only slightly, and that functional can close a real gap."]}, "run_times": {"this_property": ["The learned potential PET-OMat, relaxations of a supercell with a vacancy (63 atoms, 1 defect position): 43 s on 16 vCPUs (AMD EPYC).", "r²SCAN+rVV10 relaxation in a fixed cell, 3 runs (2×2×2 k-mesh): from 2.0 min (63 atoms, 3 steps) to 6.8 min (63 atoms, 6 steps) on 16 vCPUs (AMD EPYC), summing to 13 min.", "r²SCAN+rVV10 single point, 7 runs: from 86 s (63 atoms, 2×2×2 k-mesh) to 5.0 min (63 atoms, 3×3×3 k-mesh) on 16 vCPUs, summing to 22 min.", "r²SCAN+rVV10 single point, 2 runs (2 atoms): 3 s (864 k-points) and 4 s (256 k-points) on 4 vCPUs (Intel Xeon).", "Together these used 9.4 vCPU-hours.", "Its runs, timed or not, include those on the perfect crystal, but not any shared ones behind its element's energy."]}}